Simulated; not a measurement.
{"formula": "ScNbO4", "space_group": "Pnc2", "property": "Pockels effect", "method": {"name": "r²SCAN perturbation theory for χ⁽²⁾, the Raman tensors, the Born charges and the vibrations at Γ, in a clamped cell at 0 K and at low optical frequency", "program": "The DFT code, with our own scripts for combining those by Veithen, Gonze and Ghosez's formula", "known_error": "In our tests on ten bulk crystals with gaps over 1.5 eV in r²SCAN, a main entry was typically 16% from the measured one and 0.6 to 1.3 times it, but three or four times off against films of AlN and GaN, and other entries were rougher."}, "notes": ["r is in Voigt's notation, with x, y and z along a, b and c. Symmetry gives the entries that aren't listed, and all change sign in the inverted crystal.", "Each largest value is over all polarisations of the light and directions of the field. The field's sense, which isn't given, is the one that makes r positive, and its parts' signs follow that.", "A field E changes the refractive index n by −n³rE/2.", "A direction in square brackets is a lattice vector's.", "The remaining notes are on the crystal's structure and ground state.", "In a wide-gap oxide of Ti, V, Nb, Ta, Mo or W, the gap in r²SCAN is typically 0 to 15% below the measured edge of absorption, by our tests."], "values": {"largest_r_pm_per_V": 8.3, "largest_n3r_pm_per_V": 90.0, "largest_n3r_over_the_permittivity_along_the_field_pm_per_V": 4.05, "of_the_largest_r": {"light_polarised": "along [011]", "field": "at θ = 48° from z and φ = 90° from x", "electrons_part_pm_per_V": 0.82, "ions_part_pm_per_V": 7.47, "clamped_permittivity_along_the_field": 24.5, "vibrations_that_give_most": [{"frequency_cm-1": 170, "part_pm_per_V": 1.82, "kinetic_energy": "42% on Nb, 39% on O and 19% on Sc"}, {"frequency_cm-1": 298, "part_pm_per_V": 1.4, "kinetic_energy": "82% on O and 15% on Nb"}, {"frequency_cm-1": 468, "part_pm_per_V": 0.93, "kinetic_energy": "94% on O"}]}, "of_the_largest_n3r_over_the_permittivity": {"light_polarised": "at θ = 45° from z and φ = 90° from x", "field": "at θ = 26° from z and φ = 90° from x", "refractive_index": 2.215, "r_pm_per_V": 7.61, "electrons_part_pm_per_V": 0.77, "ions_part_pm_per_V": 6.84, "clamped_permittivity_along_the_field": 20.4, "vibrations_that_give_most": [{"frequency_cm-1": 298, "part_pm_per_V": 1.63, "kinetic_energy": "82% on O and 15% on Nb"}, {"frequency_cm-1": 170, "part_pm_per_V": 1.09, "kinetic_energy": "42% on Nb, 39% on O and 19% on Sc"}]}, "r_pm_per_V": {"r42": 6.29, "r33": 6.07, "r23": 4.71, "r51": 2.52, "r13": 2.21}, "electrons_parts_pm_per_V": {"r42": 0.6, "r33": 0.6, "r23": 0.54, "r51": 0.39, "r13": 0.35}, "ions_parts_pm_per_V": {"r42": 5.69, "r33": 5.47, "r23": 4.17, "r51": 2.13, "r13": 1.86}, "refractive_indices_for_light_polarised": {"along a": 2.271, "along b": 2.277, "along c": 2.157}}, "structure": {"cell": {"a": 5.104, "b": 4.813, "c": 5.705}, "sites": [["Sc", "2a", 0, 0, 0], ["Nb", "2b", 0.5, 0, 0.3667], ["O", "4c", 0.189, 0.2115, 0.2853], ["O", "4c", 0.337, 0.7397, 0.5658]], "relaxed_in": "r²SCAN", "starting_structure": "a calculated one from the Alexandria database"}, "ground_state": {"method": "r²SCAN", "program": "dft", "energy_above_hull_meV_per_atom": 14, "magnetic_order": "none"}, "notes_on_the_results": {"notes": ["The electrons' response keeps r²SCAN's own gap, which is about 3.8 eV on its k-mesh, though a mesh can miss the band edges. The cell is clamped, as above its acoustic resonances, so the part that a piezoelectric strain adds is left out.", "The product n³r is largest for about the same light and field as r.", "The remaining notes are on the crystal's structure and ground state.", "The crystal lies 14 meV per atom above another structure of this formula, one from the Materials Project in space group P2/c."]}, "run_times": {"this_property": ["r²SCAN DFPT Raman tensors and χ⁽²⁾ with their ground state (12 atoms, 36 k-points, 4×4×4 k-mesh for the density and further k-points of its own for the field's response): 32 s on 16 vCPUs (AMD EPYC).", "r²SCAN DFPT Γ-point phonons, permittivity and Born charges with their ground state (12 atoms, 72 k-points, further k-points of its own for the field's response): 21 s on 16 vCPUs (AMD EPYC).", "Together these used 14 vCPU-minutes."]}}